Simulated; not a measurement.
{"formula": "V12CrAl3", "space_group": "Pmmm", "property": "magnetic moments under pressure", "method": {"name": "r²SCAN, from cells of slightly less and more volume with the shape and atoms relaxed, at 0 K", "program": "dft", "known_error": "In our tests of r²SCAN on three strongly magnetic metals, the net moment's fall with pressure was within 12% of the measured one in two of them, but three times too small in YFe₂, and in 29 crystals whose d ln m/d ln V was 1 or more, another meta-GGA found no magnetic order in half, and typically differed by a factor of two in the rest."}, "notes": ["The remaining notes are on the crystal's structure and ground state.", "r²SCAN puts the magnetic metals Cr, Fe and Co too low in energy beside many of their compounds, so one that has been made can seem unstable, most of all where that element is among its competing phases.", "r²SCAN can give a metal moments that are too large, or that the real one lacks, and can choose the wrong order."], "structure": {"cell": {"a": 4.774, "b": 4.784, "c": 9.491}, "sites": [["V", "2i", 0.2567, 0, 0], ["V", "2j", 0.2545, 0, 0.5], ["V", "2r", 0, 0.5, 0.1218], ["V", "2r", 0, 0.5, 0.3767], ["V", "4v", 0.5, 0.2555, 0.2448], ["Cr", "1f", 0.5, 0.5, 0], ["Al", "1h", 0.5, 0.5, 0.5], ["Al", "2q", 0, 0, 0.25]], "relaxed_in": "r²SCAN", "starting_structure": "a calculated one from the Alexandria database"}, "values": {"log_moment_slope_with_log_volume": 3.79, "hydrostatic_bulk_modulus_GPa": 165}, "ground_state": {"method": "r²SCAN", "program": "dft", "energy_above_hull_meV_per_atom": 78, "magnetic_order": "ferrimagnetic"}, "notes_on_the_results": {"notes": ["With 2% less and more volume (steps of 0.02 in ln V), and the shape and atoms relaxed, in the same magnetic order, the pressure changes by +3.42 and −3.18 GPa, which is a bulk modulus of 165 GPa. Each 1% of volume changes a by 0.35%, b by 0.31% and c by 0.34%.", "The integral of the spin density's size, which is 0.51 μB per atom, changes by −8.38% when squeezed and by +6.80% when stretched, so d ln m/d ln V is 3.79. The net moment changes by −0.283 and +0.186 μB per formula unit."]}, "run_times": {"this_property": ["r²SCAN relaxation in a fixed cell, 8 runs (16 atoms, 448 k-points, spin-polarised): from 87 s (3 steps) to 2.6 min (4 steps) on 16 vCPUs (Intel Xeon), summing to 15 min."]}}